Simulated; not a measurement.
{"formula": "Cs", "space_group": "Fm-3m", "property": "sound speeds, the Debye temperature, and rough estimates of the thermal conductivity", "method": {"name": "Christoffel's equation for sound, starting from the crystal as relaxed in revPBE", "program": "dft", "in_general": "The elastic constants, from strained cells in the ground state's own method, give the speeds and the Debye temperature. Cahill's model gives the conductivity of a glass, and Slack's formula a rough one for the crystal, with no scattering calculated and the anharmonicity guessed from Poisson's ratio. In our test on 51 measured crystals, with r²SCAN's elastic constants, Slack's was typically off by a factor of 2.6, either way. The ground state's own program gives the stresses. Our own scripts fit the elastic constants to them, and apply the published formulas."}, "caution": "Some of these results are doubtful; see the notes after them.", "structure": {"cell": {"a": 8.035}, "sites": [["Cs", "4a", 0, 0, 0]], "relaxed_in": "revPBE", "starting_structure": "a calculated one from the Materials Project"}, "values": {"longitudinal_sound_speed_of_a_polycrystal_in_km/s": null, "shear_sound_speed_of_a_polycrystal_in_km/s": null, "Debye_mean_of_the_sound_speeds_in_km/s": null, "highest_sound_speed_in_any_direction_in_km/s": null, "lowest_sound_speed_in_any_direction_in_km/s": null, "acoustic_impedance_of_a_polycrystal_in_MRayl": null, "Debye_temperature_from_the_elastic_constants_in_K": null, "least_lattice_thermal_conductivity_at_300_K_by_Cahill's_model_in_W/(m_K)": null, "lattice_thermal_conductivity_at_300_K_by_Slack's_formula_in_W/(m_K)": null}, "notes_on_the_results": {"notes": ["Sound, from the elastic constants by the DFT code's revPBE: there are no speeds to give.", "Elastic constants in GPa (atoms relaxed under strains of about 2%): C₁₁ = 1.9, C₁₂ = 1.5, C₄₄ = 1.1.", "Hill's mean would give a bulk modulus of 1.6 GPa and a shear modulus of 0.6 GPa. Those may be far off, and don't count as results, since a strain in the proportions ε₁ = ε₂ = −0.5, ε₃ = 1 costs too little to tell whether the crystal is mechanically stable."]}, "run_times": {"this_calculation": ["revPBE relaxation in a fixed cell for the elastic constants, 2 runs (1 atom, 15×15×15 k-mesh, 1 step): 6 to 7 s each on 4 vCPUs (AMD EPYC)."]}}